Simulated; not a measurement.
{"formula": "BiFeOTe2", "space_group": "P1", "property": "relaxed structure and formation energy", "method": {"name": "r²SCAN", "program": "dft", "known_error": "On magnetic metals in our tests, it missed measured formation enthalpies by 0.08 eV per atom and volumes by 2% on average. Its competing phases and elements may have used one too. Put on one zero, their energies agreed within 0.13 meV per atom in nine of ten, but about one magnetic run in fifty ended in another state."}, "notes": ["A learned potential took the relaxation's first steps, and DFT finished it. No distortion of lower symmetry was looked for, except any that an order of spins or orbitals brings, so the crystal may be unstable against one.", "The values with spin–orbit coupling rest on a further run, with no atom moved and the spins started along c. All the others leave it out. In our tests on four compounds of Pb, formation energies lay 0.12 eV per atom below measured enthalpies on average without the coupling, and 0.03 below with it.", "The hull is built from a list of measured and predicted phases of these elements, in the same method. Most of those were relaxed by a learned potential and then loosely by DFT, which in a few left the potential's cell as it was.", "In our tests the cohesive energies of 22 transition metals missed by 0.4 eV per atom on average, and a compound carries its elements' errors in proportion.", "Without spin–orbit coupling, which lowers free atoms of Tl, Pb, Bi and Po, the cohesive energy is too high.", "A label such as Bi1 counts that element's sites, in the structure's order.", "Our list of phases has no other structure of this formula, so none was compared.", "r²SCAN can give a metal moments that are too large, or that the real one lacks, and can choose the wrong order."], "caution": "Some of these results are doubtful; see the notes after them.", "structure": {"cell": {"a": 4.001, "b": 6.114, "c": 9.897, "alpha": 90.23, "beta": 90.04, "gamma": 106.41}, "sites": [["Bi", "1a", 0, 0, 0], ["Bi", "1a", 0.3997, 0.0055, 0.3227], ["Fe", "1a", 0.2135, 0.5037, 0.1602], ["Fe", "1a", 0.7047, 0.5032, 0.663], ["O", "1a", 0.0559, 0.1792, 0.1994], ["O", "1a", 0.3499, 0.8292, 0.122], ["Te", "1a", 0.1016, 0.2195, 0.608], ["Te", "1a", 0.3033, 0.7884, 0.7162], ["Te", "1a", 0.6359, 0.3912, 0.9458], ["Te", "1a", 0.7625, 0.6172, 0.3767]], "relaxed_in": "r²SCAN", "before_relaxation": {"source": "a calculated one, made by putting other elements into a structure from the Materials Project or the Crystallography Open Database and relaxing it with the learned potential PET-OMat", "space_group": "C2/m", "cell": {"a": 12.004, "b": 3.925, "c": 9.331, "beta": 91.33}, "sites": [["Bi", "4i", 0.2439, 0, 0.6707], ["Fe", "2a", 0, 0, 0], ["Fe", "2d", 0, 0.5, 0.5], ["O", "4i", 0.3327, 0, 0.4562], ["Te", "4i", 0.051, 0, 0.2745], ["Te", "4i", 0.3587, 0, 0.0413]]}}, "values": {"formation_energy_eV_per_atom": -0.451, "energy_above_hull_meV_per_atom": 271, "cohesive_energy_eV_per_atom": 3.32, "band_gap_eV": 0.0, "states_at_fermi_level_per_eV_per_atom": 0.3, "unenhanced_sommerfeld_coefficient_mJ_per_K2_per_mol_of_atoms": 0.7, "density_g_per_cm3": 7.67, "volume_Å3_per_atom": 23.22, "magnetic_order": "antiferromagnetic", "kind_of_order_is_decided_in_this_method": true, "net_moment_μB_per_formula_unit": 0.0, "formation_energy_with_spin_orbit_eV_per_atom": -0.389, "band_gap_with_spin_orbit_eV": 0.0, "states_at_fermi_level_with_spin_orbit_per_eV_per_atom": 0.29, "dimensions_of_bonding": 3, "is_polar": true, "nearest_neighbours_Å": {"Fe–O": 1.95, "Bi–O": 2.23, "Fe–Te": 2.59}, "neighbours": {"Bi1 and Bi2": "3 O (2 at 2.23 to 2.31 and 1 at 2.79 to 2.82 Å, the nearest two 77° apart), 4 Te at 3.00 to 3.65 Å, 1 Fe at 3.35 Å and 1 Bi at 3.57 Å [1 more Te at 3.91 to 3.93 Å]", "Fe1": "2 O at 1.95 Å (177° apart) and 4 Te at 2.91 to 3.07 Å [FeO₂Te₄ octahedron, angles 83 to 98°]", "Fe2": "6 Te at 2.59 to 2.91 Å [FeTe₆ octahedron, uneven bonds, angles 82 to 98°]", "O1 and O2": "1 Fe at 1.95 Å and 3 Bi (2 at 2.23 to 2.31 and 1 at 2.79 to 2.82 Å)", "Te1 and Te2": "2 Fe at 2.59 to 2.73 Å (98° apart), 1 Te at 3.16 Å and 1 Bi at 3.45 to 3.46 Å", "Te3 and Te4": "3 Fe at 2.88 to 3.07 Å and 3 Bi (2 at 3.00 to 3.18 and 1 at 3.63 to 3.65 Å)"}, "lowest_mixture_of_other_formulas": [{"formula": "Bi2Te3", "space_group": "R-3m", "share_of_atoms": 0.5, "formation_energy_eV_per_atom": -0.271, "structure_is_from": "the Materials Project"}, {"formula": "Fe3O4", "space_group": "Fd-3m", "share_of_atoms": 0.35, "formation_energy_eV_per_atom": -1.639, "structure_is_from": "the Materials Project"}, {"formula": "FeTe", "space_group": "Cmme", "share_of_atoms": 0.1, "formation_energy_eV_per_atom": -0.134, "structure_is_from": "the Materials Project"}, {"formula": "Te", "share_of_atoms": 0.05}], "energy_above_that_mixture_meV_per_atom": 271}, "notes_on_the_results": {"notes": ["The states at the Fermi level are averaged over about 0.1 eV. Its bands overlap so little that this average may be what gives it most of them, so they and the Sommerfeld coefficient are only rough.", "The crystal's relaxation began in space group C2/m with 10 atoms in the primitive cell, and didn't keep that symmetry.", "Through its 3 O and 4 Te, each Bi shares a face with 1 Fe, edges with 4 Bi and 3 Fe, and corners with 4 Bi and 5 Fe. Through its 2 O and 4 Te, Fe1 shares faces with 2 Bi, edges with 4 Bi and 2 Fe, and corners with 4 Bi and 4 Fe (Fe–Te–Fe 127 to 132°). Through its 6 Te, Fe2 shares edges with 2 Bi and 2 Fe, and corners with 6 Bi and 4 Fe (Fe–Te–Fe 127 to 132°).", "The formation energy is relative to rhombohedral Bi, ferromagnetic bcc Fe, O₂ molecules and trigonal Te.", "It has no gap, as the valence and conduction bands overlap, by at least 0.18 eV.", "With spin–orbit coupling it has no gap, as the valence and conduction bands overlap by at least 0.17 eV. Without it there is none, as they overlap by at least 0.18 eV. The two overlaps come from different k-points, so a change in them needn't all be the coupling's."]}, "run_times": {"relaxation_and_ground_state": ["r²SCAN single point, 2 runs (10 atoms): 14 s (162 k-points, light settings) and 24 s (48 k-points, spin-polarised) on 4 vCPUs (AMD EPYC).", "r²SCAN single point, 18 runs (spin-polarised): from 12 s (10 atoms, 162 k-points, light settings) to 1.9 min (20 atoms, 240 k-points) on 16 vCPUs (AMD EPYC), summing to 10 min.", "r²SCAN relaxation, 8 runs (spin-polarised): from 18 s (10 atoms, 160 k-points, 2 steps) to 7.9 min (20 atoms, 80 k-points, 15 steps) on 16 vCPUs (AMD EPYC), summing to 20 min.", "r²SCAN single point with band energies, 3 runs (20 atoms, 240 k-points, spin-polarised): from 2.0 min (bands at 15 k-points) to 4.6 min (bands at 274 k-points) on 16 vCPUs (AMD EPYC), summing to 8.9 min.", "r²SCAN single point with density of states (20 atoms, 60 k-points, 480-point k-mesh for the density of states, spin-polarised): 1.8 min on 16 vCPUs (AMD EPYC).", "r²SCAN+SOC single point with density of states (20 atoms, 60 k-points, 480-point k-mesh for the density of states): 36 min on 16 vCPUs (AMD EPYC).", "r²SCAN+SOC single point with band energies (20 atoms, 60 k-points, bands at 13 k-points): 15 min on 16 vCPUs (AMD EPYC).", "Together these used 24 vCPU-hours."]}}